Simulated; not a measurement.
{"formula": "Zn2GaTaN4", "space_group": "Pmn2_1", "property": "lattice thermal conductivity", "of": {"temperature_K": 300}, "method": {"name": "the phonons' Boltzmann equation with three-phonon, four-phonon and isotope scattering, and wave-like tunnelling between branches, on forces from r²SCAN", "program": "The DFT code, phono3py 4.13 and FourPhonon 1.3, with our own scripts for the force constants", "known_error": "In our test of r²SCAN near 300 K on 44 crystals that are bonded in three dimensions, it lay typically 13% above single crystals' measured values and 50% above polycrystals', and one in ten was off by a factor of 2."}, "notes": ["The conductivity is a mean over directions, for the perfect lattice as it is at 0 K, whether or not that survives to this temperature.", "The force constants were fitted to the forces in 86 randomly displaced supercells, with Born charges found by perturbation theory with r²SCAN.", "The strongest bonds set the cubic forces' share, which says little of a loosely held atom.", "The carriers' medians are weighted by the heat that each mode carries, and that of the free path needn't be the product of the other two. These medians follow whichever modes still carry the heat, so more scattering can raise them.", "Branches are counted from the lowest at each wavevector.", "The phonons' mesh has 441 wavevectors, and a listed mode's share of the heat is that of all its equivalent wavevectors together. The modes nearest Γ also stand for the longer waves that the mesh misses, so their shares, and those of the lowest frequencies, depend on the mesh.", "The grains' walls are taken to scatter every phonon. The values by axis within one grain include tunnelling.", "The crystal is taken as perfectly ordered, and any mixing of its elements on one kind of site, as in a solid solution, would usually lower the conductivity, and greatly if their masses differ widely.", "Wavevectors q are in the reciprocal axes of the conventional cell.", "The values leave out spin–orbit coupling.", "The remaining notes are on the crystal's structure and ground state.", "The gap in r²SCAN is typically 20 to 30% too narrow, by our tests."], "structure": {"cell": {"a": 6.546, "b": 5.661, "c": 5.277}, "sites": [["Zn", "4b", 0.2498, 0.1685, 0], ["Ga", "2a", 0, 0.6732, -0.0002], ["Ta", "2a", 0, 0.3335, 0.5006], ["N", "2a", 0, 0.3498, 0.134], ["N", "2a", 0, 0.6536, 0.6306], ["N", "4b", 0.2503, 0.1735, 0.6117]], "relaxed_in": "r²SCAN", "starting_structure": "a calculated one from the Alexandria database"}, "values": {"conductivity_W_per_m_K": 40, "conductivity_by_axis_W_per_m_K": {"a": 40, "b": 35, "c": 44}, "isotopically_pure_conductivity_W_per_m_K": 42, "conductivity_in_100_nm_grains_W_per_m_K": 14, "conductivity_by_axis_within_one_100_nm_grain_W_per_m_K": {"a": 14, "b": 12, "c": 16}, "frequency_below_which_heat_is_carried_in_100_nm_grains_cm-1": {"50%": 95, "90%": 173}, "percent_of_heat_by_the_lowest_three_branches_in_100_nm_grains": 57, "lattice_thermal_diffusivity_mm2_per_s": 16, "isochoric_heat_capacity_MJ_per_m3_K": 2.52, "heat_carriers": {"median_free_path_nm": 260, "median_speed_km_per_s": 2.9, "median_lifetime_ps": 77, "percent_of_heat_capacity_that_carries_half_the_heat": 1.0}, "frequency_below_which_heat_is_carried_cm-1": {"50%": 64, "90%": 141}, "percent_of_heat_by_frequency_cm-1": {"0 to 40": 20, "40 to 60": 25, "60 to 80": 22, "80 to 100": 14, "100 to 120": 6, "120 to 140": 3, "140 to 160": 4, "160 to 180": 3, "over 180": 3}, "percent_of_heat_by_branch": {"1": 30, "2": 29, "3": 22, "4": 3, "5": 2, "6": 1, "7 to 48": 12}, "modes_that_carry_the_most_heat": [{"branch": 3, "at": "q = (1/7, 0, 0)", "equivalent_wavevectors": 2, "frequency_cm-1": 45, "speed_km_per_s": 6.0, "lifetime_ps": 190, "percent_of_heat": 2.8}, {"branch": 3, "at": "q = (1/7, 0, 1/9)", "equivalent_wavevectors": 4, "frequency_cm-1": 60, "speed_km_per_s": 5.7, "lifetime_ps": 110, "percent_of_heat": 2.5}, {"branch": 2, "at": "q = (1/7, 1/7, 1/9)", "equivalent_wavevectors": 8, "frequency_cm-1": 41, "speed_km_per_s": 3.1, "lifetime_ps": 180, "percent_of_heat": 2.3}, {"branch": 3, "at": "q = (0, 1/7, 0)", "equivalent_wavevectors": 2, "frequency_cm-1": 49, "speed_km_per_s": 5.7, "lifetime_ps": 140, "percent_of_heat": 2.3}, {"branch": 1, "at": "q = (1/7, 1/7, 1/9)", "equivalent_wavevectors": 8, "frequency_cm-1": 40, "speed_km_per_s": 3.1, "lifetime_ps": 170, "percent_of_heat": 2.2}, {"branch": 3, "at": "q = (1/7, 1/7, 1/9)", "equivalent_wavevectors": 8, "frequency_cm-1": 76, "speed_km_per_s": 5.4, "lifetime_ps": 53, "percent_of_heat": 2.1}, {"branch": 3, "at": "q = (0, 1/7, 1/9)", "equivalent_wavevectors": 4, "frequency_cm-1": 63, "speed_km_per_s": 5.5, "lifetime_ps": 88, "percent_of_heat": 2.1}, {"branch": 2, "at": "q = (1/7, 1/7, 0)", "equivalent_wavevectors": 4, "frequency_cm-1": 35, "speed_km_per_s": 3.1, "lifetime_ps": 260, "percent_of_heat": 2.0}], "heat_capacity_weighted_anharmonic_linewidth_percent_of_frequency": 0.53, "cubic_forces_at_classical_thermal_displacements_percent_of_harmonic": 15, "four_phonon_percent_of_heat_carrying_phonons_scattering": 5, "tunnelling_percent_of_conductivity": 0}, "ground_state": {"method": "r²SCAN", "program": "dft", "energy_above_hull_meV_per_atom": 2, "magnetic_order": "none"}, "notes_on_the_results": {"notes": ["The conductivity would be 5% higher without four-phonon scattering, and unchanged in the relaxation-time approximation.", "Our own correction for the longest sound waves, which phono3py's mesh samples poorly, gives 14% of the conductivity.", "By the fitted force constants, the lowest optical mode at Γ is 105 cm⁻¹, moving the atoms mostly along a, with 60% of its kinetic energy on Ta and 25% on Ga; and the lowest mode of the waves that double the cell, at q = (0, 1/2, 0), is 69 cm⁻¹, moving the atoms mostly along a, with 46% of its kinetic energy on Ta, 25% on Zn, 18% on Ga and 11% on N. A mode can be low because its atoms are heavy, so these shares needn't show which atom is held most loosely.", "A separate calculation of its harmonic spectrum, by frozen waves, found no imaginary mode at its own wavevectors."]}, "run_times": {"this_property": ["Drawing of randomly displaced supercells: 2 s on 4 vCPUs (Intel Xeon).", "r²SCAN single point, 58 runs: from 7 s (80 atoms, 4 k-points) to 17 s (80 atoms, 2×2×2 k-mesh) on 16 vCPUs (AMD EPYC), summing to 11 min.", "r²SCAN single point, 32 runs: from 17 s (48 atoms, 6 k-points) to 28 s (64 atoms, 4 k-points) on 4 vCPUs (AMD EPYC), summing to 12 min.", "r²SCAN DFPT permittivity and Born charges with their ground state (16 atoms, 48 k-points, further k-points of its own for the field's response): 17 s on 16 vCPUs (AMD EPYC).", "phono3py and FourPhonon, phonon Boltzmann transport with three-phonon scattering and randomly sampled four-phonon processes, after a fit of force constants to given forces (16 atoms, 441 three-phonon q-points): 3.8 min on 16 vCPUs (AMD EPYC).", "Together these used 4.7 vCPU-hours."]}}